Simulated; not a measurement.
{"formula": "ScSi3", "space_group": "Cmcm", "property": "plasma frequency and Fermi velocity", "method": {"name": "r²SCAN", "program": "The DFT code and BoltzTraP2 26.3.1", "known_error": "In our tests on 28 metals, its plasma frequencies missed the measured ones by 13% in the median and were mostly too high, most of all in the magnets Fe and FeSn, at 1.7 and 2.6 times the measured."}, "notes": ["BoltzTraP2 interpolated the bands from 1770 irreducible k-points. The sums over the Fermi surface are at 300 K, without spin–orbit coupling. The plasma frequency is Drude's, unscreened. All electrons are taken to have one mean free path λ, which isn't calculated. Correlations that make electrons heavier are left out."], "values": {"plasma_frequency_eV": 5.34, "rms_fermi_velocity_1e5_m_per_s": 7.71, "resistivity_times_mean_free_path_1e-16_ohm_m2": 14.0, "lowest_plasma_frequency_eV": 3.52, "highest_plasma_frequency_eV": 6.13, "resistivity_times_mean_free_path_along_best_axis_1e-16_ohm_m2": 10.9, "resistivity_times_mean_free_path_along_worst_axis_1e-16_ohm_m2": 27.7}, "structure": {"cell": {"a": 3.724, "b": 19.437, "c": 3.686}, "sites": [["Sc", "4c", 0, 0.0816, 0.25], ["Si", "4c", 0, 0.4623, 0.25], ["Si", "4c", 0, 0.6886, 0.25], ["Si", "4c", 0, 0.8107, 0.25]], "relaxed_in": "r²SCAN", "starting_structure": "a calculated one from the Alexandria database"}, "ground_state": {"method": "r²SCAN", "program": "dft", "energy_above_hull_meV_per_atom": 113, "magnetic_order": "none"}, "notes_on_the_results": {"notes": ["The plasma frequency is 6.13 eV along c, 5.96 along a and 3.52 along b, with a root mean square of 5.34. On their own k-mesh, these sums have 0.31 states per eV and atom at the Fermi level.", "The resistivity times λ is 10.9 × 10⁻¹⁶ Ω m² along c, 11.5 along a and 27.7 along b, with a harmonic mean of 14.0."]}, "run_times": {"this_property": ["r²SCAN single point with band energies (8 atoms, 324 k-points, bands at 108 k-points): 12 s on 4 vCPUs (AMD EPYC).", "r²SCAN single point with band energies, 6 runs (8 atoms, 324 k-points): from 8 s (bands at 320 k-points) to 22 s (bands at 1,770 k-points) on 16 vCPUs, summing to 74 s.", "BoltzTraP2, band interpolation and Boltzmann transport, 4 runs (8 atoms): from 7 s (5 bands, 108 irreducible k-points) to 20 s (4 bands, 1,770 irreducible k-points) on 4 vCPUs (AMD EPYC), summing to 41 s.", "Together these used 23 vCPU-minutes."]}}